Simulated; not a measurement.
{"formula": "SrZnSn(PO4)2", "space_group": "P-1", "property": "spin–orbit splittings at the band edges", "method": {"name": "r²SCAN with spin–orbit coupling", "program": "dft", "known_error": "In our tests on 11 semiconductors with no atom heavier than tellurium, r²SCAN's split-off energies were typically 5% under the measured ones (in Carrier and Wei, arXiv:cond-mat/0403409), while its gaps are usually too narrow, and its spin splittings have had only one test against measurement (Sakano et al., arXiv:1205.3005)."}, "notes": ["The bands, and so the gap, were made self-consistent with spin–orbit coupling, with no atom moved.", "The crystal has an inversion, which with time reversal keeps every level twofold, so no band's spins are split.", "Coordinates of k are in the reciprocal axes of the conventional cell.", "The remaining notes are on the crystal's structure and ground state.", "The gap in r²SCAN is typically 20 to 30% too narrow, by our tests."], "caution": "The crystal's structure or ground state is in some doubt; see the notes after the results.", "values": {"r²SCAN_gap_without_the_coupling_eV": 3.85, "r²SCAN_gap_with_the_coupling_eV": 3.84, "valence_top_at": "zone-boundary point k = (0.5, 0.5, −0.5)", "conduction_bottom_at": "zone-boundary point k = (0.5, 0.5, −0.5)", "valence_spin_splitting_meV": 0, "valence_spin_splitting_coefficient_α_eV_Å": 0, "conduction_spin_splitting_meV": 0, "conduction_spin_splitting_coefficient_α_eV_Å": 0}, "structure": {"cell": {"a": 5.344, "b": 8.291, "c": 10.247, "alpha": 119.62, "beta": 107.89, "gamma": 86.65}, "sites": [["Sr", "2i", 0.1144, 0.2467, 0.5088], ["Zn", "2i", 0.3986, 0.1935, 0.8894], ["Sn", "2i", -0.0085, 0.7239, 0.8855], ["P", "2i", 0.1808, 0.7267, 0.245], ["P", "2i", 0.451, 0.7588, 0.7365], ["O", "2i", 0.0514, 0.2962, 0.9014], ["O", "2i", 0.1332, 0.5615, 0.2698], ["O", "2i", 0.1703, 0.902, 0.3937], ["O", "2i", 0.3065, 0.2492, 0.317], ["O", "2i", 0.3044, 0.9285, 0.7501], ["O", "2i", 0.244, 0.5912, 0.633], ["O", "2i", 0.4473, 0.7145, 0.2126], ["O", "2i", 0.5942, 0.7774, 0.9041]], "relaxed_in": "r²SCAN", "starting_structure": "a calculated one from the Materials Project"}, "ground_state": {"method": "r²SCAN", "program": "dft", "energy_above_hull_meV_per_atom": 38, "magnetic_order": "none"}, "notes_on_the_results": {"notes": ["Without the coupling, neither edge is a threefold level that lies clear of the other bands, so no split-off energy is given.", "The remaining notes are on the crystal's structure and ground state.", "The crystal's relaxation moved far from the starting structure."]}, "run_times": {"this_property": ["r²SCAN+SOC single point with band energies (26 atoms, 36 k-points, with a search for the band edges over many further k-points): 23 s on 16 vCPUs (AMD EPYC)."]}}